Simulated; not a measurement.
{"series": "Metals at charge +5 in amorphous WO₃", "what_changes": "the metal", "about": "These values are gathered from the members' own records, and the series may have further members that aren't given here. A pair of members is compared in the methods that have both. The methods disagree on it if two put it in opposite orders, each by more than any stated margin, and it's otherwise too close to tell if one is within that margin. Signs are counted likewise. A percentage is null where the mean size is within the margin. Agreement between methods doesn't show that they're right.", "quantities": [{"quantity": "the barrier to moving 10 Å from the lowest site, in eV", "methods_and_checks": ["Plane-wave PAW DFT, at Γ, as means over one to four periodic amorphous cells. The cells were quenched by a learned potential, or built by bond switching with an assumed chemistry and annealed by one, and then relaxed by DFT. r²SCAN found the structures. The other methods are single points at its lowest sites and its one or two highest tops, and may themselves prefer others. DD-PBE0 is PBE0 with 1/ε∞ of exact exchange. The guest is one added atom, and a charge is the whole cell's. The barriers missed their check, as singly charged ions' barriers in SiO₂ and As₂Se₃ were about a quarter too low, and most other films and charges are unchecked. Cells scatter by about 20%, and barriers over 2.8 eV are usually too high, as lower chains are missed."], "members": [{"member": "V", "note": "r²SCAN's cells give 2.70 and 4.61. Some have doubts on their state or path.", "r²SCAN": 3.65, "r²SCAN+rVV10": 3.81, "PBEsol": 3.6, "HSE06": 3.6, "DD-PBE0": 3.64}, {"member": "Nb", "note": "r²SCAN's cells give 4.15 and 3.39. Some have doubts on their state or path.", "r²SCAN+rVV10": 3.65, "PBEsol": 3.81, "HSE06": 3.88, "DD-PBE0": 3.91}, {"member": "Ta", "note": "r²SCAN's cells give 3.62 and 2.73. Some have doubts on their state or path.", "r²SCAN": 3.17, "r²SCAN+rVV10": 3.13, "PBEsol": 3.19, "HSE06": 3.22, "DD-PBE0": 3.26}]}]}